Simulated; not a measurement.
{"formula": "KMnF3", "space_group": "Pm-3m", "property": "relaxed structure and ground state", "method": {"name": "revPBE", "program": "dft", "in_general": "The crystal is relaxed with density functional theory in a plane-wave PAW code, using revPBE, a GGA functional, with spin. DFT starts from a learned potential's guess (PET-MAD or PET-OMat) where that lies near the starting structure, and from the starting structure too where the guess goes far. A few collinear magnetic orders are tried wherever a moment survives, and the relaxation keeps the starting symmetry unless such an order lowers it. All this is at 0 K, for perfectly ordered crystals, without zero-point energy, spin–orbit coupling, a Hubbard U or long-range dispersion forces."}, "values": {"volume_Å3_per_atom": 16.11, "density_g_per_cm3": 3.11, "formation_energy_eV_per_atom": -2.508, "band_gap_eV": 2.84, "least_direct_gap_eV": 2.96, "magnetic_order": "antiferromagnetic", "net_spin_moment_μB_per_formula_unit": 0.0, "largest_atomic_spin_moment_μB": 4.2}, "structure": {"cell": {"a": 4.318}, "sites": [["K", "1a", 0, 0, 0], ["Mn", "1b", 0.5, 0.5, 0.5], ["F", "3c", 0, 0.5, 0.5]], "relaxed_in": "revPBE", "starting_structure": "a measured one from the Crystallography Open Database", "before_relaxation": {"space_group": "Pm-3m", "cell": {"a": 4.189}, "sites": [["K", "1a", 0, 0, 0], ["Mn", "1b", 0.5, 0.5, 0.5], ["F", "3c", 0, 0.5, 0.5]]}}, "measured": ["Measured at 298 K: a = 4.189 Å (Ivanov et al., Acta Crystallographica B, 2004; COD 2102562). The relaxed volume is 9.5% larger."], "notes_on_the_results": {"notes": ["Relaxed KMnF₃: space group Pm-3m, 5 atoms in the primitive cell, 16.11 Å³ per atom, 3.11 g/cm³", "Neighbours: K has 12 F at 3.05 Å [KF₁₂ cuboctahedron]. Mn has 6 F at 2.16 Å [MnF₆ octahedron]. F has 2 Mn at 2.16 Å (180° apart) and 4 K at 3.05 Å. The shortest K–Mn distance is 3.74 Å.", "Formation energy: −2.508 eV per atom, from bcc K (space group Im-3m), α-Mn (space group I-43m, taken as ferrimagnetic, unlike the real metal) and F₂ molecules.", "Magnetism: antiferromagnetic, with no net moment. Spins are opposed in all of the Mn–Mn pairs at 4.32 Å and in none at 6.11 Å. The spins form alternating (111) layers, 2.5 Å apart. The pairs that F bridges at over 140° are Mn–F–Mn at 4.32 Å (180°), all opposed. The moments within atomic spheres, whose radii are about 0.4 of each atom's shortest bond and so grow with it, are Mn ±4.20 μB.", "This is the lowest state found from four collinear starts. On the structure relaxed from parallel spins, rougher runs with fewer k-points give the states these energies in meV per Mn, by the share of Mn–Mn pairs that are opposed: this order (all at 4.32 Å), −54; 2/3 at 4.32 Å, −38; 1/3 at 4.32 Å, −19.7; parallel, 0. With the full k-points, and relaxed only where that promised a gain, this state lies 54 meV per Mn below parallel spins. This order promised next to none, so its structure is the one to which the parallel start relaxed.", "Band gap (revPBE): 2.84 eV, indirect. The least direct gap is 2.96 eV. That is in the zone of the magnetic cell, which is twice as large as the crystal's primitive cell and folds its bands."]}, "run_times": {"this_calculation": ["revPBE single point, 9 runs (spin-polarised): from 3 s (5 atoms, 128 k-points) to 4 s (10 atoms, 6×6×6 k-mesh) on 4 vCPUs (AMD EPYC), summing to 31 s.", "revPBE relaxation (5 atoms, 128 k-points, spin-polarised, 5 steps): 4 s on 4 vCPUs (AMD EPYC).", "revPBE single point with band energies, 2 runs (10 atoms, 6×6×6 k-mesh, spin-polarised): 5 s (bands at 12 k-points) and 7 s (bands at 32 k-points) on 4 vCPUs (AMD EPYC).", "Together these used 3.1 vCPU-minutes."]}}